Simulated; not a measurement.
{"film": "Ru", "face": "Ru(10-11)", "precursor": "Ru(chd)(CO)3", "co_reactants": ["O2"], "abbreviations": {"chd": "1,3-cyclohexadiene, C6H8", "C6H6": "benzene, C6H6"}, "about": "A calculated cycle of thermal atomic layer deposition (ALD), in growth on one face of the film itself, so it says nothing of nucleation on another material. Its values are calculated, and use a measurement only where they say so. The precursor and the process may never have been tried, and volatility wasn't calculated. * marks an adsorbed species, (g) a gas and (s) a solid. Formulas show which atoms are joined, and no multiple bonds.", "caveat": "In rev-vdW-DF2's tests of this slab with Cl, CO and an adatom, a finer k-mesh than the energies' moved an energy of adsorption by up to 0.02 eV (1.0%), a wider cell (where the site was the same) by 0.008 eV (0.4%), and more held layers by 0.09 eV (4.8%), where the percentages are of those energies' mean size.", "series": ["Thermal ALD on Ru(10-11) with O2, in which the metal's precursor changes", "Thermal ALD on Ru(10-11) from Ru(chd)(CO)3, in which the co-reactant changes", "Thermal ALD from Ru(chd)(CO)3 and O2, in which the film or its face changes"], "conditions": "Ru(chd)(CO)3 at 10 Pa for 2 s, then O2 at 100 Pa for 10 s, each followed by 5 s in vacuum.", "method": {"slab": "The slab was cut from the crystal at rev-vdW-DF2's lattice (a = 2.711, c = 4.276 Å), and is 6.5 Å thick, with its lowest 50% of atoms held. In rev-vdW-DF2 its surface energy is 10% above that of the lowest face that was tried, (0001).", "dft": "Plane-wave PAW DFT in our DFT code. Each adsorbed fragment and each step was calculated alone on a slab about 11 to 14 Å wide. Learned potentials proposed poses and paths, and rev-vdW-DF2 gave the structures and the adsorbates' harmonic vibrations. r²SCAN+rVV10, optB88-vdW and RPBE are single points on those. optB88-vdW is close kin to rev-vdW-DF2, so their agreement shows little. RPBE has no dispersion, and can leave a molecule unbound on those structures, which acts as a false barrier to its landing, so its kinetics means little for bulky precursors.", "network": "The steps were listed by rule: the loss of each ligand, the scissions of small fragments, chosen transfers of H and of ligands, and the ways to volatile products. A step outside that list may be faster. A metal complex or silane that any of our cycles doses is taken only in the pose in which it lands, even where a step makes it on the face. Some have a form that is lower by 0.2 to about 2 eV, so such a step can be far too slow. A larger ligand breaks down only by the one or two routes that a rough search with the learned potential PET-MAD found easiest, and takes H in one order. That choice matters: for one Ru precursor, adding other cycles' carbon fragments cut the growth 7 to 600 times, and the precursor's own deposition thousands of times.", "rates": "Harmonic transition-state theory, on the adsorbates' own modes less a saddle's lowest, with those under 50 cm⁻¹ raised to that, and ideal gases with their full entropy. There's no tunnelling, and equivalent paths count once. Diffusion and a molecule's landing in its adsorbed state are assumed to have no barrier. An atom joins or leaves a solid, with no barrier, as a bare adatom. On a flat face a lone one usually lies well above the solid, so the last ligand may leave more easily at a real step or island. A metal atom can also do so with one of the face's O, as at a kink, and in a further run with one halogen. Either can give etching, which may or may not be real. Where DFT's layers of a compound film's own elements, or of Al or Zn, gather into islands, atoms also pass straight between those and the solids, which can speed etching as well as growth, though a step's values are a lone adatom's. Other atoms first have to leave theirs.", "simulation": "Our own mean-field rate equations, with 15 sites a nm² and nothing fitted to measurements, ran from the clean face for up to 100 cycles. Residues can go on building up for thousands, so even a growth that isn't marked as still changing may later fall, or stop. By-products never return, one with a metal, Si or B but no C or H leaves no faster than its vapour pressure in that functional allows (where it isn't also a reactant, and the calculated solids and 100 Pa of O2 can make it up; RPBE's is often many powers of ten above the others', and can give false etching), and the face keeps its structure. In a cycle, residues stay on top and block the face, and a solid that their chemical potentials favour is only noted. The precursor was also run by itself, on the steps that all its cycles on this face share, and once more with its metal's carbides, nitrides, oxides and phosphides free to grow and one atomic layer of the film within reach. Any carbon of its own can also become graphite, with no barrier, in a third such run, and in no other. In those three its own O, and its N except on a nitride, are crowded as its other fragments are. No other solid has a surface of its own, so the model can miss the growth of an oxide that ends a real window. The cycles ended sooner only where they repeated exactly, or were very slow to integrate. Any others are marked as still changing if their deposit varied by over 5% plus 0.005 atoms a nm² in the last 30, unless they swing. A swing's mean can depend on the time steps. Bare foreign adatoms that are under 1e-20 a site name no solid, unless the face also holds islands of them, or bare carbon chains.", "crowding": "A fragment's binding weakens as in DFT's layers of it, or of one with the same two or more atoms other than H, and steeply beyond the densest, which a small cell can make too sharp for a large ligand. Any other, and NH3, is raised by the layer's spreading pressure times its van der Waals footprint, and if it's volatile by at most its binding. Any attraction in DFT's layers is left out, unless single atoms gather into islands. A gas with a calculated vapour pressure counts as volatile above 1e-4 Pa, a sharp switch that can itself start or stop the growth. Only this cycle's own layers lend their curves, so another cycle on this face may crowd the same fragment differently. A molecule that may lie on top of the layer takes almost no room, so one that evaporates slowly can pile up past a layer. A metal complex's saddle is raised as its reactants are, and any other by the mean of its two sides. There are no hydrogen bonds between unlike species, so NH3 and H2O are hindered too much. In 5678 of our rev-vdW-DF2 calculations of a fragment or a saddle in a layer of another, made after this rule was chosen, the mean rise was 0.52 eV, and 0.80 eV by this rule, whose mean error was 0.50 eV (77% of the rises' mean size). 40% of those layers were of O, CO, Cl or F, and 75% on pure metals. A full layer can jam, since a step's products need their whole size in it, which can give a false lack of growth. Growth can be very sensitive to those sizes: making one residue 7% smaller cut one cycle's a hundredfold, and giving fragments that differ only in H their own sizes, in place of one, moved some onsets by over 200 K, in several functionals alike. The model also assumes that H crowds only H, that bare metal atoms crowd only each other, that a co-reactant's own O, N, halogen, Si, B, Al or Zn species crowd only each other (but for O beside a halide or oxide precursor), and that all the rest crowd each other. In DFT's layers those groups do crowd each other. The assumption stands in for a real layer's defects and for reactions on top of it, so the groups' amounts can add up to more than a real face holds. One further run has a single group. Where a layer was calculated in two cells, and its lone fragment binds more strongly in the wider one than in the narrower, that gain is left out, as is any smaller repulsion. Here an adsorbed metal atom with two or more O and nothing else is crowded as those O are, since by its footprint it would take the place of a layer of O. DFT's few cells of such oxides among O crowd them less than that, so their escape may be underestimated."}, "checks_against_measurements": ["This model missed our pass mark against published processes (70% of each outcome right, and temperatures within 50 K, better than guessing their median and 75% in order). So did an earlier version, whose cases guided its changes. It ran at its own doses, on flat faces, and is fitted to no case, but wasn't built blind to any. Growth counted, self-limited or not, at any temperature that the paper tried, unless one foreign solid stayed favoured. The figures are rev-vdW-DF2's. Its new cases are too few for a pass. Of 6 processes that grew the metal, it grew it in 3, but all of those are just old cases with one more dose. In 6 that grew an oxide or a nitride, it grew no metal, but nothing else either. For 7 precursors, its temperatures of decomposition were a mean 219 K from the published ones (42% of the absolute temperature; +162 K with its sign), or 120 K (23%; +40 K) if their carbon can become graphite, against 85 K for guessing their median. Many of the published ones are only upper bounds, and one is disputed. On the old cases, which are no test of the changes, it grew the metal in 19 of the 24 that did (RPBE in 4, and rev-vdW-DF2 in 2 if every adsorbate crowds every other), and wrongly in 3 of the 11 that didn't. It was off by 78 K (16%; +58 K) in 18 lowest reported temperatures of growth, against 47 K for guessing, and by 267 K (50%; +255 K) in 8 of decomposition, or 126 K (24%; +37 K) with graphite, against 86 K. Temperatures outside 50 to 650 °C count as those ends, and without graphite 9 of the 15 precursors didn't decompose below 650 °C. Most of the processes that grew the metal burn the ligands of Ru, Rh or Ir, and none confirms the model's growth from a chloride, or of a silicide or an aluminide.", "The model also missed our pass mark on published processes for Co, Cu, Ni, Pt, W and four nitrides, with no silicide or aluminide among them. They were listed beforehand, but the model was then changed after runs on closely related cycles, and a few weren't calculated. In rev-vdW-DF2 it grew the metal in 13 of 15 that did (7 if every adsorbate crowds every other, and 4 in RPBE), though two of those were only a Cu precursor's own decomposition. The count stayed at 13 until more of nitrogen's steps were added, which made it 14, but that came after these results had been seen, so the gain is no test. It grew the metal in just 2 of 12 more that had been set aside as poorer tests. It grew a conducting nitride in 2 of 10 that did, and only from 450 °C. Of 28 that gave an oxide, another nitride or nothing, it wrongly grew the conductor in 11 (4 with that crowding), and nothing in 14. With O₂ or O₃ as the only co-reactant, all 12 processes of Co, Cu, Ni and W really gave oxides, but it gave the metal in 7. It was off by a mean 122 K (23% of the absolute temperature; +89 K with its sign) in 11 lowest reported temperatures of growth, most of all on the nitrides, against 79 K for guessing their median. In 11 temperatures of decomposition, many only bounds and none on Cu or Ni, it was off by 264 K (51%; +264 K), or 135 K (26%; +84 K) with graphite, against 66 K. Those figures count as 650 °C the 2 that didn't grow below that, and the 7 that didn't decompose (1 with graphite).", "Against the tabulated enthalpies of 26 whole reactions of 12 precursors (halides, carbonyls and RuO₄), for each molecule of precursor, the mean absolute error was 1.57 eV (47% of the mean size) in rev-vdW-DF2, 1.59 (47%) in r²SCAN+rVV10, 1.94 (57%) in optB88-vdW and 1.76 (52%) in RPBE. Every one was too far uphill in every method, so the methods' spread doesn't show this error. VASP repeated three of them in all but RPBE, and was a further 0.05 to 0.36 eV uphill (2% to 13% of the error). In rev-vdW-DF2, 93 differences between them of over 0.3 eV (5.1 on average) were 15% off, and 95% had the right sign. So rev-vdW-DF2 missed our pass mark (0.5 eV and 15%). For 3 that burn two precursors' ligands, the mean absolute error was 5.53 eV (8.9% of the mean size) in rev-vdW-DF2, 4.46 (7.1%) in r²SCAN+rVV10, 5.67 (9.1%) in optB88-vdW and 4.88 (7.8%) in RPBE. So rev-vdW-DF2 missed our pass mark (the same).", "Against 15 barriers of small molecules on Ru, Rh, Ir and NiAl, derived from measurements (three are those of functionals that match molecular beams, one of them RPBE), the mean absolute error was 0.41 eV (46% of the mean size) in rev-vdW-DF2, 0.50 (55%) in r²SCAN+rVV10, 0.35 (39%) in optB88-vdW and 0.16 (18%) in RPBE. On average rev-vdW-DF2 put the 7 from the gas 0.56 eV (77%) too low, the 5 splittings on the surface 0.29 eV (31%) too low and the 3 recombinations 0.28 eV (22%) too high. In rev-vdW-DF2, 29 differences between them of over 0.2 eV (0.87 on average) were 58% off, and 86% had the right sign. So rev-vdW-DF2 missed our pass mark (0.2 eV and 25%, with differences under 50% off and 85% right in sign). RPBE met it. Trends between faces are barely tested. No measured case had a halogen, a precursor or a large ligand, or was on Mo or a silicide.", "Against 9 binding energies of H, O and small molecules on Ru, Rh and Ir, derived from measurements, the mean absolute error was 0.33 eV (29% of the mean size) in rev-vdW-DF2, 0.49 (43%) in r²SCAN+rVV10, 0.33 (29%) in optB88-vdW and 0.29 (25%) in RPBE. In rev-vdW-DF2, all of them were too strong. RPBE's error is mostly that of NH₃ and two alkanes, which it binds too weakly or not at all. In rev-vdW-DF2, 7 differences between them of over 0.2 eV (0.61 on average) were 25% off, and 100% had the right sign. So rev-vdW-DF2 missed our pass mark (0.2 eV and 25%, with differences under 50% off and 85% right in sign). Trends between faces are barely tested. No measured case had a halogen, a precursor or a large ligand, or was on Mo or a compound."], "this_network": {"fragments": 95, "steps": {"with a saddle": 155, "with no saddle on their lowest proposed path": 3, "with an estimated top": 5}, "layers": 11}, "how_steps_are_given": "Each functional's list is the reaction energy and the barrier (electronic, in eV), and log10 of the rate constant per second at 200, 300 and 400 °C. All are for the bare face, and count from reactants that lie apart, so crowding changes them. A rate is the constant times each reactant's coverage, and a landing's is for one site at its dose's pressure. The bonds and the prefactor are rev-vdW-DF2's, and the prefactor goes with the electronic barrier at 300 °C. The lists of fastest steps rank only scissions, chosen transfers and desorption, and not additions or most other reverse steps, which may be faster.", "cycle": {"simulation": "rev-vdW-DF2's at 75 °C", "outcome": "self-limited growth", "its last cycle's balance for each Ru atom, to two figures, without traces but with side reactions, which an endless supply of gas can make huge": "Ru(chd)(CO)3(g) + 1.6 O2(g) → Ru(s) + C6H6(g) + 2.9 CO2(g) + 0.11 CO(g) + 0.61 H2(g) + 0.4 H2O(g)", "doubt": "For its gases to leave at 75 °C, the model's crowding has to weaken their binding: C6H6's by at least 1.4 eV. On a real face they may stay, or react in another way.", "route": "One closed route along that cycle's net flows, for one unit of Ru. Others run beside it, so its net reaction needn't be the balance.", "net": {"reaction": "Ru(chd)(CO)3(g) + 3/2 O2(g) → Ru(s) + C6H6(g) + 3 CO2(g) + H2(g)", "electronic energy, and free energy at 200, 300 and 400 °C with each gas at 1 bar, in eV": {"rev-vdW-DF2": [-6.98, -8.48, -8.76, -9.03], "r²SCAN+rVV10": [-6.8, -8.3, -8.58, -8.85], "optB88-vdW": [-6.96, -8.46, -8.74, -9.01], "RPBE": [-7.02, -8.52, -8.8, -9.07]}, "agreement": "The functionals agree on the sign at 300 °C, where they differ by up to 0.22 eV, or 3% of its mean size.", "by_other_methods": {"about": "Enthalpy at 298 K, partly from measurement. The gases and the solid's free atoms are in each method, in Gaussians, with rev-vdW-DF2's vibrations. It has no spin–orbit coupling, whose lowering of a heavy atom would put deposition further downhill. No rate or simulation uses it. Against the tabulated enthalpies of 12 reductions of gaseous halides and oxides by H₂, the mean absolute error was 0.46 eV (20% of the mean size) in ωB97M-V, 0.55 (23%) in ωB97M(2) and 0.35 (15%) in CCSD(T). So ωB97M-V missed our pass mark (0.5 eV and 15%). On the 26 reactions by which the slabs' methods were checked, the mean absolute error was 0.72 eV (21% of the mean size) in ωB97M-V, 0.85 (25%) in ωB97M(2) and 0.32 (9.4%) in CCSD(T). On the 3 that burn ligands, the mean absolute error was 1.68 eV (2.7% of the mean size) in ωB97M-V, 1.68 (2.7%) in ωB97M(2) and 0.32 (2.1%) in CCSD(T) (on the 1 that gave a value). No scored case had Rh or Ir.", "enthalpy_at_25_°C_eV": {"CCSD(T)": -7.06, "ωB97M-V": -7.63, "ωB97M(2)": -6.71}}}, "doses": [{"dose": "Ru(chd)(CO)3", "sum": "Ru(chd)(CO)3(g) + 3 O* → Ru(s) + C6H6(g) + 3 CO2(g) + H2(g)", "steps": [{"step": "Ru(chd)(CO)3(g) → Ru(chd)(CO)3*", "rev-vdW-DF2": [-4.48, 0.0, 3.7, 3.7, 3.6], "r²SCAN+rVV10": [-5.22, 0.0, 3.7, 3.7, 3.6], "optB88-vdW": [-4.17, 0.0, 3.7, 3.7, 3.6], "RPBE": [-1.57, 0.0, 3.7, 3.7, 3.6]}, {"step": "Ru(chd)(CO)3* → Ru(cyclo[CH2CHCHCHCHCH])(CO)3* + H*", "rev-vdW-DF2": [-0.83, 0.29, 11.1, 11.4, 11.7], "r²SCAN+rVV10": [-0.91, 0.31, 10.9, 11.3, 11.5], "optB88-vdW": [-0.8, 0.37, 10.3, 10.8, 11.1], "RPBE": [-0.74, 0.41, 9.9, 10.4, 10.8], "bonds_at_the_saddle": "C–H 1.50 Å", "log10_prefactor": 14.0}, {"step": "Ru(cyclo[CH2CHCHCHCHCH])(CO)3* → Ru(CO)3* + cyclo[CH2CHCHCHCHCH]*", "rev-vdW-DF2": [-0.22, 0.52, 7.9, 8.9, 9.6], "r²SCAN+rVV10": [-0.2, 0.6, 7.0, 8.1, 8.9], "optB88-vdW": [-0.18, 0.44, 8.8, 9.6, 10.2], "RPBE": [-0.15, 0.37, 9.5, 10.2, 10.7], "bonds_at_the_saddle": "Ru–C 2.64 Å", "log10_prefactor": 13.4}, {"step": "cyclo[CH2CHCHCHCHCH]* → C6H6* + H*", "rev-vdW-DF2": [-0.8, 0.26, 10.2, 10.6, 10.9], "r²SCAN+rVV10": [-0.92, 0.22, 10.6, 10.9, 11.1], "optB88-vdW": [-0.66, 0.37, 9.1, 9.7, 10.1], "RPBE": [-0.6, 0.42, 8.5, 9.2, 9.6], "bonds_at_the_saddle": "C–H 1.16 Å", "log10_prefactor": 12.9}, {"step": "C6H6* → C6H6(g)", "rev-vdW-DF2": [2.67, 2.67, -11.5, -6.5, -3.0], "r²SCAN+rVV10": [3.08, 3.08, -15.8, -10.0, -6.0], "optB88-vdW": [2.39, 2.39, -8.5, -4.0, -0.9], "RPBE": [0.83, 0.83, 8.2, 9.7, 10.8], "log10_prefactor": 17.0}, {"step": "Ru(CO)3* → Ru(CO)2* + CO*", "rev-vdW-DF2": [-0.7, 0.04, 12.7, 12.8, 12.9], "r²SCAN+rVV10": [-0.81, 0.02, 13.0, 13.1, 13.1], "optB88-vdW": [-0.61, 0.0, 13.0, 13.1, 13.1], "RPBE": [-0.59, 0.0, 13.0, 13.1, 13.1], "bonds_at_the_saddle": "Ru–C 2.80 Å", "log10_prefactor": 13.2}, {"step": "Ru(CO)2* → Ru(CO)* + CO*", "rev-vdW-DF2": [-0.04, 0.39, 9.2, 9.9, 10.4], "r²SCAN+rVV10": [0.04, 0.43, 8.7, 9.5, 10.1], "optB88-vdW": [-0.06, 0.31, 9.9, 10.5, 11.0], "RPBE": [-0.16, 0.25, 10.6, 11.1, 11.4], "bonds_at_the_saddle": "Ru–C 3.05 Å", "log10_prefactor": 13.3}, {"step": "Ru(CO)* → Ru* + CO*", "rev-vdW-DF2": [-0.08, 0.18, 10.7, 11.1, 11.4], "r²SCAN+rVV10": [-0.01, 0.2, 10.5, 10.9, 11.2], "optB88-vdW": [-0.09, 0.08, 11.8, 12.0, 12.1], "RPBE": [-0.09, 0.04, 12.2, 12.3, 12.4], "bonds_at_the_saddle": "Ru–C 2.91 Å", "log10_prefactor": 12.7}, {"step": "CO* + O* → CO2*", "times": "3", "rev-vdW-DF2": [1.28, 1.52, -3.3, -0.5, 1.5], "r²SCAN+rVV10": [1.24, 1.58, -4.0, -1.0, 1.0], "optB88-vdW": [1.27, 1.46, -2.7, 0.1, 2.0], "RPBE": [1.4, 1.51, -3.2, -0.4, 1.6], "bonds_at_the_saddle": "C–O 1.68 Å", "log10_prefactor": 12.9}, {"step": "CO2* → CO2(g)", "times": "3", "rev-vdW-DF2": [0.86, 0.86, 7.4, 9.0, 10.1], "r²SCAN+rVV10": [1.14, 1.14, 4.4, 6.5, 8.0], "optB88-vdW": [0.79, 0.79, 8.1, 9.6, 10.6], "RPBE": [-0.15, 0.0, 13.0, 13.1, 13.1], "log10_prefactor": 16.5}, {"step": "2 H* → H2*, with no saddle by assumption", "note": "Many starts of H2* fell apart as they relaxed on the learned potential PET-MAD, so the simulation lets it split and rejoin with no saddle, beside any path that has one. DFT didn't test that.", "reaction_energy_eV": {"rev-vdW-DF2": 0.81, "r²SCAN+rVV10": 0.92, "optB88-vdW": 0.74, "RPBE": 0.74}}, {"step": "H2* → H2(g)", "rev-vdW-DF2": [0.53, 0.53, 9.0, 9.9, 10.5], "r²SCAN+rVV10": [0.68, 0.68, 7.4, 8.6, 9.4], "optB88-vdW": [0.47, 0.47, 9.6, 10.4, 10.9], "RPBE": [0.32, 0.32, 11.3, 11.8, 12.1], "log10_prefactor": 14.6}, {"step": "Ru* → Ru(s)", "reaction_energy_eV": {"rev-vdW-DF2": -0.82, "r²SCAN+rVV10": -0.86, "optB88-vdW": -0.75, "RPBE": -0.7}}]}, {"dose": "O2", "sum": "3/2 O2(g) → 3 O*", "steps": [{"step": "O2(g) → O2*", "times": "3/2", "rev-vdW-DF2": [-2.42, 0.0, 5.2, 5.1, 5.1], "r²SCAN+rVV10": [-2.37, 0.0, 5.2, 5.1, 5.1], "optB88-vdW": [-2.47, 0.0, 5.2, 5.1, 5.1], "RPBE": [-1.76, 0.0, 5.2, 5.1, 5.1]}, {"step": "O2* → 2 O*, with no saddle by assumption", "times": "3/2", "note": "Many starts of O2* fell apart as they relaxed on the learned potential PET-MAD, so the simulation lets it split and rejoin with no saddle, beside any path that has one. DFT didn't test that.", "reaction_energy_eV": {"rev-vdW-DF2": -3.86, "r²SCAN+rVV10": -4.11, "optB88-vdW": -3.81, "RPBE": -3.61}}]}]}, "competing_reactions": {"fastest_steps_of_each_reactant_and_ligand": {"Ru(chd)(CO)3*": [{"step": "Ru(chd)(CO)3* → Ru(cyclo[CH2CHCHCHCHCH])(CO)3* + H*", "values": "as above"}, {"step": "Ru(chd)(CO)3* → Ru(chd)(CO)2* + CO*", "note": "Its lowest proposed path had no saddle. Any further barrier is the height of a pose on that path over the lowest one.", "rev-vdW-DF2": [0.17, 10.9, 11.3, 11.5], "r²SCAN+rVV10": [-0.53, 0.29, 9.6, 10.2, 10.6], "optB88-vdW": [0.1, 11.6, 11.9, 12.0], "RPBE": [-0.86, 0.0, 12.8, 12.8, 12.8], "log10_prefactor": 12.8}, {"step": "Ru(chd)(CO)3* → Ru(CO)3* + chd*", "rev-vdW-DF2": [-0.37, 9.7, 10.2, 10.6], "r²SCAN+rVV10": [-0.4, 0.29, 9.6, 10.1, 10.5], "optB88-vdW": [-0.3, 0.21, 10.5, 10.9, 11.1], "RPBE": [-0.23, 0.16, 10.9, 11.2, 11.4], "bonds_at_the_saddle": "Ru–C 2.75 Å", "log10_prefactor": 12.7}, {"step": "Ru(chd)(CO)3* → Ru(chd)(CO)3(g)", "rev-vdW-DF2": [4.48, 4.48, -28.7, -20.2, -14.3], "r²SCAN+rVV10": [5.22, 5.22, -36.5, -26.7, -19.8], "optB88-vdW": [4.17, 4.17, -25.4, -17.5, -12.0], "RPBE": [1.57, 1.57, 2.3, 5.3, 7.5], "log10_prefactor": 19.2}], "O2*": [{"step": "O2* → 2 O*", "note": "Its lowest proposed path had no saddle. Any further barrier is the height of a pose on that path over the lowest one.", "rev-vdW-DF2": [-3.86, 0.0, 13.0, 13.1, 13.1], "r²SCAN+rVV10": [-4.11, 0.0, 13.0, 13.1, 13.1], "optB88-vdW": [-3.81, 0.0, 13.0, 13.1, 13.1], "RPBE": [-3.61, 0.0, 13.0, 13.1, 13.1], "log10_prefactor": 13.1}, {"step": "O2* → O2(g)", "rev-vdW-DF2": [2.42, 2.42, -9.1, -4.7, -1.7], "r²SCAN+rVV10": [2.37, 2.37, -8.6, -4.3, -1.3], "optB88-vdW": [2.47, 2.47, -9.6, -5.1, -2.0], "RPBE": [1.76, 1.76, -2.1, 1.1, 3.3], "log10_prefactor": 16.6}], "chd*": [{"step": "chd* → cyclo[CH2CHCHCHCHCH]* + H*", "rev-vdW-DF2": [-0.67, 0.0, 13.0, 13.1, 13.1], "r²SCAN+rVV10": [-0.71, 0.03, 13.0, 13.1, 13.1], "optB88-vdW": [-0.68, 0.0, 13.0, 13.1, 13.1], "RPBE": [-0.65, 0.0, 13.0, 13.1, 13.1], "bonds_at_the_saddle": "C–H 1.39 Å", "log10_prefactor": 13.1}, {"step": "chd* → chd(g)", "rev-vdW-DF2": [2.73, 2.73, -10.9, -5.7, -2.2], "r²SCAN+rVV10": [3.18, 3.18, -15.7, -9.7, -5.5], "optB88-vdW": [2.5, 2.5, -8.4, -3.7, -0.4], "RPBE": [0.89, 0.89, 8.7, 10.4, 11.6], "log10_prefactor": 18.3}], "CO*": [{"step": "CO* → C* + O*", "rev-vdW-DF2": [-0.78, 1.51, -3.3, -0.5, 1.4], "r²SCAN+rVV10": [-0.95, 1.5, -3.2, -0.5, 1.4], "optB88-vdW": [-0.69, 1.59, -4.1, -1.3, 0.8], "RPBE": [-0.52, 1.73, -5.6, -2.5, -0.3], "bonds_at_the_saddle": "C–O 1.76 Å", "log10_prefactor": 12.7}, {"step": "CO* → CO(g)", "rev-vdW-DF2": [2.19, 2.19, -6.9, -2.9, -0.2], "r²SCAN+rVV10": [2.37, 2.37, -8.8, -4.5, -1.5], "optB88-vdW": [2.07, 2.07, -5.6, -1.8, 0.7], "RPBE": [1.63, 1.63, -0.9, 2.0, 4.0], "log10_prefactor": 16.3}]}, "the_precursor_alone": {"about": "One dose and purge of the precursor on the clean face at 400 °C, in rev-vdW-DF2's simulation.", "gases_given_off_less_taken_up_per_nm2": {"CO(g)": 190000, "Ru(chd)(CO)3(g)": -64000, "H2(g)": 64000, "C6H6(g)": 64000, "chd(g)": 310}, "left_on_each_nm2": {"CCHCHC*": 4.4, "C2*": 0.094}, "one_of_its_routes": "Ru(chd)(CO)3(g) → Ru(s) + C6H6(g) + 3 CO(g) + H2(g)", "steps": [{"step": "Ru(chd)(CO)3(g) → Ru(chd)(CO)3*", "values": "as above"}, {"step": "Ru(chd)(CO)3* → Ru(cyclo[CH2CHCHCHCHCH])(CO)3* + H*", "values": "as above"}, {"step": "Ru(cyclo[CH2CHCHCHCHCH])(CO)3* → Ru(CO)3* + cyclo[CH2CHCHCHCHCH]*", "values": "as above"}, {"step": "cyclo[CH2CHCHCHCHCH]* → C6H6* + H*", "values": "as above"}, {"step": "C6H6* → C6H6(g)", "values": "as above"}, {"step": "Ru(CO)3* → Ru(CO)2* + CO*", "values": "as above"}, {"step": "Ru(CO)2* → Ru(CO)* + CO*", "values": "as above"}, {"step": "Ru(CO)* → Ru* + CO*", "values": "as above"}, {"step": "CO* → CO(g)", "times": "3", "values": "as above"}, {"step": "2 H* → H2*, with no saddle by assumption", "values": "as above"}, {"step": "H2* → H2(g)", "values": "as above"}, {"step": "Ru* → Ru(s)", "values": "as above"}]}, "by_thermodynamics": {"about": "Each reactant's most favourable overall reaction by itself or with the film, whatever its rate, among the calculated solids and this network's gases, by rev-vdW-DF2's free energy at 300 °C.", "Ru(chd)(CO)3": {"reaction": "Ru(chd)(CO)3(g) → Ru(s) + 11/2 C(s) + 3/2 CO2(g) + 2 CH4(g)", "electronic energy, and free energy at 200, 300 and 400 °C with each gas at 1 bar, in eV": {"rev-vdW-DF2": [-3.62, -4.99, -5.26, -5.51], "r²SCAN+rVV10": [-3.72, -5.1, -5.36, -5.61], "optB88-vdW": [-3.59, -4.96, -5.23, -5.48], "RPBE": [-2.92, -4.29, -4.55, -4.81]}, "agreement": "The functionals agree on the sign at 300 °C, where they differ by up to 0.81 eV, or 16% of its mean size."}, "O2": {"reaction": "Ru(s) + O2(g) → RuO2(s)", "electronic energy, and free energy at 200, 300 and 400 °C with each gas at 1 bar, in eV": {"rev-vdW-DF2": [-3.52, -2.56, -2.37, -2.18], "r²SCAN+rVV10": [-3.73, -2.77, -2.58, -2.4], "optB88-vdW": [-3.79, -2.83, -2.64, -2.45], "RPBE": [-2.5, -1.54, -1.35, -1.16]}, "agreement": "The functionals agree on the sign at 300 °C, where they differ by up to 1.29 eV, or 58% of its mean size."}}, "decomposition_in_the_gas": {"method": "Single points in Gaussian bases in our DFT code, on PBE0-D3(BJ) structures, for the single steps that a search with the learned potential OrbMol-v2 found likeliest. Saddles have transition-state theory's rates, and bonds that break without one a ceiling, from rejoining at every collision. The rates are for 10 Pa of the vapour in 100 Pa of N2, and are forward ones alone, so less is lost where the products rejoin. Surfaces, chains and routes of several steps aren't counted, and can be far faster. Against 5 measured rates of silanes' and aluminium alkyls' eliminations at high pressure, the rates were off by a mean factor of 18.1 in ωB97M-V, 19.8 in PBE0-D3(BJ) and 86.0 in r²SCAN-D4. As free-energy barriers, in ωB97M-V, 8 differences between them of over 0.2 eV (0.68 on average) were 29% off, and 100% had the right sign. So ωB97M-V missed our pass mark (tenfold, with differences under 50% off and 85% right in sign). No transition metal's rate was checked, nor the slowing at low pressure. These rates aren't in the simulation.", "Ru(chd)(CO)3": {"fastest_at_400_°C": "Ru(chd)(CO)3 → Ru(chd)(CO)2 + CO", "doubts": ["A cyclic diene can pass its hydrogens to the metal and on to another ligand, or lose them as H2, in several steps, which the total lacks."], "log10 of a ceiling on the calculated channels' forward rate per second at 200, 300 and 400 °C": {"ωB97M-V": [0.9, 4.0, 5.7], "PBE0-D3(BJ)": [-1.1, 2.3, 4.6], "r²SCAN-D4": [-1.6, 1.9, 4.3], "ωB97M(2)": [-0.6, 2.7, 4.9], "CCSD(T)": [0.6, 3.7, 5.6]}}, "O2": {"fastest_at_400_°C": "O2 → 2 O", "log10 of a ceiling on the calculated channels' forward rate per second at 200, 300 and 400 °C": {"ωB97M-V": [-48.3, -38.7, -32.0], "PBE0-D3(BJ)": [-49.1, -39.4, -32.5], "r²SCAN-D4": [-51.4, -41.2, -34.1], "ωB97M(2)": [-47.9, -38.4, -31.7], "CCSD(T)": [-45.8, -36.6, -30.2]}}}}, "simulated_growth": {"about": "Simulated every 25 °C. Growth is the metal's atoms a nm² in the last cycle, and counts from 0.15. It's unlimited, as in chemical vapour deposition, if it's over 30 or if a dose of the precursor by itself still deposits over a quarter as much after 200 to 1,900 s of it, on the shared steps, which lack any traps or routes that this cycle's add. That deposit may then still be changing, by tenfold or more. What one reactant deposits otherwise is named at about that share, and etching is a net loss of the metal. Such rates assume an endless supply of gas. Self-limited growth needn't be saturated, since the cycle may clear the residues that stop a reactant by itself. A window is where growth is self-limited, the metal's share of the deposit is within 9 at.% of the film's, the precursor doesn't go on depositing with its residues, and no foreign solid is named. One is named only if it's favoured at the end of every dose (in unlimited growth, of the precursor's), among the elements and the incomplete set of compounds, nearly all binary, that were calculated. The face also has to hold over one atom a nm² of each of its foreign elements, even if only in whole ligands, so a solid may be favoured within a window too. Of several, the one that gains most for each of its atoms is named, though another may be more stable. All four functionals put every checked deposition from a halide, a carbonyl or RuO4 too far uphill, by about half of its enthalpy's mean size, so a lack of growth, or etching, may be false even where they agree.", "doubt": "As the precursor lands, a ligand already lets go of much of its hold on the metal, so its binding includes that, and its first barriers aren't those of the whole molecule. Whether a search finds such a form is partly chance, and can make similar precursors' binding differ by over 2 eV. The precursor's carbon has no sink in the model's main runs, so any that stays shuts the face, and limits the growth by assumption. A lack of deposition by the precursor alone, or a window's upper end, is therefore no sign that it's stable. In the other limit, if its carbon can also become graphite with no barrier, which may be too easy, the precursor alone first goes on depositing at 75 °C in rev-vdW-DF2. Only bare C atoms and chains become graphite, so any other fragments can jam the face, and delay that by over 100 K. RuO3 leaves as fast as its vapour pressure in the model allows at 625 to 650 °C in r²SCAN+rVV10. That rate is an upper bound, and the pressure can be several powers of ten off, so any etching, onset or end of growth there is unsure. Near or below the simulated amounts of O*, DFT's layers rebuild the face or react, so their saturation is unsure, and a real face may go on reacting. Whether rev-vdW-DF2 has a window rests on which adsorbates are assumed to crowd each other.", "rev-vdW-DF2": {"outcomes": {"50 to 75 °C": "self-limited growth", "100 to 150 °C": "unlimited growth, with solid C favoured", "175 to 275 °C": "unlimited growth", "300 to 650 °C": "unlimited growth, with solid C favoured"}, "°C": [100, 150, 200, 250, 300, 350, 400], "Ru in a cycle": [6.3, 83, 1700, 18000, 110000, 130000, 75000], "Ru from the precursor alone, with no sink for its carbon": [2.2, 86, 1700, 18000, 77000, 1.0, 0], "Ru from the precursor alone, if its residues can form solids, and its carbon graphite, with no barrier": [2.2, 86, 1700, 18000, 110000, 130000, 120000], "still_changing_in_the_last_cycle": "50 and 100 to 125 °C", "C left in broken ligands by its first dose": [0, 0, 0, 0.013, 0.65, 8.9, 18]}, "r²SCAN+rVV10": {"outcomes": {"50 to 75 °C": "no growth of Ru, with solid RuO2 favoured", "100 °C": "self-limited growth", "125 to 150 °C": "unlimited growth, with solid C favoured", "175 to 300 °C": "unlimited growth", "325 to 650 °C": "unlimited growth, with solid C favoured"}, "°C": [100, 150, 200, 250, 300, 350, 400], "Ru in a cycle": [5.1, 16, 300, 4000, 33000, 120000, 120000], "Ru from the precursor alone, with no sink for its carbon": [0.27, 12, 300, 4000, 30000, 73000, 0], "Ru from the precursor alone, if its residues can form solids, and its carbon graphite, with no barrier": [0.27, 12, 300, 4000, 32000, 120000, 120000], "still_changing_in_the_last_cycle": "100 °C", "C left in broken ligands by its first dose": [0, 0, 0, 0.0058, 0.08, 1.6, 11], "at_75_°C_where_the_cycles_give_no_growth": {"left_on_each_nm2": {"O*": 15, "RuO(chd)*": 2.0, "CCHCHC*": 0.53, "H*": 0.24}}}, "optB88-vdW": {"outcomes": {"50 to 75 °C": "self-limited growth", "100 to 150 °C": "unlimited growth, with solid C favoured", "175 to 250 °C": "unlimited growth", "275 to 550 °C": "unlimited growth, with solid C favoured", "575 °C": "the equations couldn't be integrated", "600 to 650 °C": "unlimited growth, with solid C favoured"}, "°C": [100, 150, 200, 250, 300, 350, 400], "Ru in a cycle": [7.7, 140, 2900, 28000, 110000, 130000, 110000], "Ru from the precursor alone, with no sink for its carbon": [4.0, 160, 2900, 28000, 99000, 5.4, 0], "Ru from the precursor alone, if its residues can form solids, and its carbon graphite, with no barrier": [4.0, 160, 2900, 28000, 110000, 130000, 120000], "still_changing_in_the_last_cycle": "100 to 125 °C", "C left in broken ligands by its first dose": [0, 0, 0, 0, 0.21, 8.8, 18]}, "RPBE": {"outcomes": {"50 °C": "no growth of Ru, with solid RuO2 favoured", "75 to 300 °C": "unlimited growth", "325 to 425 °C": "unlimited growth, with solid C favoured", "450 to 525 °C": "unlimited growth", "550 to 650 °C": "etching"}, "°C": [100, 150, 200, 250, 300, 350, 400], "Ru in a cycle": [21, 300, 2500, 15000, 33000, 6200, 680], "Ru from the precursor alone, with no sink for its carbon": [17, 300, 0.77, 0.23, 0.014, 0.14], "Ru from the precursor alone, if its residues can form solids, and its carbon graphite, with no barrier": [17, 300, 2400, 7400, 8000, 2100, 490], "C left in broken ligands by its first dose": [0, 0, 0.026, 0.67, 7.4, 5.7, 4.4], "at_50_°C_where_the_cycles_give_no_growth": {"left_on_each_nm2": {"O*": 13, "RuO(chd)*": 2.3}}}, "rev-vdW-DF2, if every adsorbate crowds every other": {"50 to 375 °C": "no growth of Ru, with solid RuO2 favoured", "400 to 475 °C": "unlimited growth, with solid C favoured", "500 °C": "etching, with solid RuO2 favoured", "525 to 650 °C": "etching"}}, "one_simulated_cycle": {"about": "Cycle 100 of rev-vdW-DF2's simulation at 75 °C, on each nm². Only the largest amounts are given.", "doses": [{"dose": "Ru(chd)(CO)3", "gases_given_off_less_taken_up": {"CO2(g)": 7.2, "Ru(chd)(CO)3(g)": -5.4, "C6H6(g)": 5.4, "H2(g)": 3.3, "CO(g)": 0.62}, "left_after_its_purge": {"CO*": 8.4, "O*": 7.6, "H*": 6.2, "CCHCHC*": 0.72}}, {"dose": "O2", "gases_given_off_less_taken_up": {"O2(g)": -8.9, "CO2(g)": 8.4, "H2O(g)": 2.1, "H2(g)": 0.032}, "left_after_its_purge": {"O*": 15, "H*": 1.8, "CCHCHC*": 0.73}}], "atoms_still_piling_up_in_each_cycle": {"C": 0.029, "H": 0.015}}, "simulated_window_up_to_400_°C": {"rev-vdW-DF2": "50 to 75 °C", "r²SCAN+rVV10": "100 °C", "optB88-vdW": "50 to 75 °C", "RPBE": "none", "agreement": "The functionals disagree on whether there is one.", "rev-vdW-DF2, if every adsorbate crowds every other": "none", "what the precursor's own deposition leaves of each window if its carbon can also become graphite with no barrier": {"rev-vdW-DF2": "50 to 75 °C", "r²SCAN+rVV10": "100 °C", "optB88-vdW": "50 to 75 °C"}, "caveat": "Within rev-vdW-DF2's window, a long dose of the precursor by itself favours solid C. It might go on decomposing on that solid, which the model can't show, so a real window may end far lower.", "solids_within_a_cycle": "At 75 °C rev-vdW-DF2 favours solid C after Ru(chd)(CO)3, by 0.18 eV an atom; and RuO2 after O2, by 0.86 eV an atom. The model keeps such atoms on top, for another dose to remove, so a real film may be less pure, or that solid."}}